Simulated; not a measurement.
{"property": "capture of carriers at a defect's level", "host": "wurtzite AlN", "formula": "AlN", "space_group": "P6_3mc", "defect": "Ge on a site of Al next to a vacancy of Al", "symbol": "Ge_Al–v_Al", "level": "(0/-1)", "series": ["Capture at the levels of Ge_Al–v_Al in wurtzite AlN", "Capture at the (0/-1) level of Ge_Al in wurtzite AlN, alone and with a neighbouring defect", "Capture at the (0/-1) level of v_Al in wurtzite AlN, alone and with a neighbouring defect"], "method": "Every value is calculated by DFT, and not measured, in our plane-wave PAW DFT code. Each is under its method's name: the screened hybrid HSE06; DD-r²SCAN, which is r²SCAN with a share of 1/ε∞ = 0.236 of unscreened exact exchange; the middle-range hybrid HISS; or plain r²SCAN, whose gap is too narrow. The cell has 160 sites, on r²SCAN's lattice, with one mean-value k-point and smooth cutoffs centred on 480 eV (HSE06 and HISS) and 510 eV (DD-r²SCAN and r²SCAN). Each charge's start came from a search of many sites, shapes and spins in r²SCAN and HSE06, on an earlier build. HSE06 relaxed those starts. To find two states that a downhill path joins, one charge's structure is then given the other charge and relaxed. Each method relaxed both states at those spins, and followed each along the line through the minima, with closed shells kept unpolarised. Lower electronic states were searched for at both minima's structures, and not at the other points. The points take a looser SCF tolerance than the default, which moved a test's energy by under 0.2 meV. Where the carrier leaves its orbital on the defect, the difference of the two curves is extended as a straight line. Levels have Kumagai and Oba's correction (Phys. Rev. B 89, 195205), and count from that method's own band edges. The ions beyond the cell are added, as a second vibration that a point charge displaces, to the relaxation energies, Huang–Rhys factors, light, barriers and cross-sections. Cross-sections follow Alkauskas, Yan and Van de Walle (Phys. Rev. B 90, 075202), on each method's anharmonic curves. All take HSE06's electron–phonon coupling with the bands within 26 meV of the edge, uncorrected for the cell's charge, and a point charge's Sommerfeld factor at HSE06's harmonic mean mass. That analysis is by our own code. There is no spin–orbit coupling, dispersion term, vibrational entropy or narrowing of the gap by vibrations.", "lab_check": {"result": "This kind missed most of the marks that were set before it was compared with measurements. Only its levels passed. The figures are HSE06's, mostly for Si, Ge and GaN, and no gate oxide or silicon nitride was checked.", "levels": "Passed in HSE06 and DD-r²SCAN, and missed in the other two. 55 of 57 were found, and missed by 0.13 eV on average (10% of the gap), and by up to 0.67. DD-r²SCAN's missed by 0.13, HISS's by 0.18 and r²SCAN's by 0.28. Differences within a host missed by 0.14 eV, which is 90% of their mean size, though those over 0.2 eV had the right sign in 93% of pairs. The only three in oxides (Ga₂O₃ and ZnO) were all about 0.4 eV too shallow (34 to 71% of their depth). HSE06's gaps of GaN and AlN are 8% too narrow, and the other hybrids' 5 to 16% too wide. Oxides' gaps may be further off.", "relaxation_energies": "Missed. 20 were too large by 0.17 eV on average (53% of the measured mean), as an offset and not a factor, and the other hybrids' were larger still. In GaN about 0.07 eV of that comes from how the measured ones are defined. Changes within a host were good to 28%, and those over 0.1 eV had the right sign in 96% of pairs. Ten phonon energies were 37% too low, largely as they leave out the ions beyond the cell.", "light": "Missed. All 16 energies were too low, by 0.45 eV on average (17%; DD-r²SCAN's missed by 12% and HISS's by 11%) and by up to 1.3 in ZnO, though changes over 0.2 eV within a host all had the right sign. Ten widths in GaN were within 11% on average, but their order was unreliable.", "cross_sections": "Missed badly. 30 of 44 got a value. The 16 that release under three times their relaxation energy were off by a median factor of 10, and by up to 10⁵. The other 14 were off by a median factor of about 6,000, and by up to 10¹⁰ or more, nearly all too low, as were all 7 at attractive centres.", "barriers": "Missed. The cross-sections' own had a value for only 11, which missed by 0.02 eV on average, or as much as their size. Of the 16 classical barriers on the curves, 8 were under 0.1 eV, and the rest were 0.12 to 2.3 eV. So a high barrier or a small cross-section here doesn't show that the real capture is slow."}, "known_error": "A random sample, of 69 levels of 25 defects, was repeated in HSE06 in a cell about twice as large, at one k-point. In gaps over 2 eV the levels moved by 0.3% of the gap on average, the relaxation energies by 1.5% of their mean and the barriers by 5% of theirs. In narrower gaps those were 1.3%, 7% and 27%, the last mostly in a few cases. Cross-sections typically moved under twofold, but at worst by over 10⁵ (in Ge). By the later, fuller set of those repeats, about one in nine distances between the minima, and one in seven Huang–Rhys factors, moved by 10% or more. Searching 26 crossings in all coordinates changed their barriers by about 20% of their mean, and lowered 5 by over 0.1 eV. In a small cell, VASP's HSE06 repeated 172 sums of the two relaxation energies to 0.3% of their mean in the wider gaps, and to 0.5% in the narrower. In one more it ended in another electronic state, and was 55% higher. A barrier that rests on an extended curve is rough. Searching 61 defects again, with three times the random moves, found a lower state at 7 of their 183 stable charges (4%).", "definitions": "Q is the mass-weighted distance along the straight line from the higher charge's minimum (x = 0) to the lower's (x = 1). A charge's relaxation energy is its energy at the other's structure above its own minimum. Its phonon energy is from the cell's curvature along Q about that minimum, and its Huang–Rhys factor counts the phonons in its relaxation. A barrier on the curves is the least classical energy at which the two states meet, with the carrier at its band's edge. Tunnelling or a crossing off the line can make a real activation energy far lower, and a repulsive centre's field adds to it. Marcus's is (released − λ)²/4λ, for the mean relaxation energy λ, where the two are within twofold. A capture is inverted if it releases more than the final charge's relaxation energy. Light's energies are vertical ones, between the level and that band's edge. They're given where they lie in the gap and both charges keep the carrier on the defect, and don't show that it glows. A width is at half height, for a Gaussian. It takes one vibration along the line for all those in the cell, and so is narrower than they would give wherever soft and stiff ones both take part. A cross-section is for direct capture by many phonons alone, into one final structure, and is the coefficient over √(3kT/m), with the density-of-states mass. It leaves out capture through excited or hydrogen-like states, other vibrations, Auger capture and light, so a real one can be far larger. The carrier is taken to be in its band, though many oxides trap holes by themselves. A host's atom between the sites, with an empty site beside it, has sometimes just swung aside by about 1 Å, with its bonds whole. A small v is a vacancy.", "notes_with_values_in_HSE06_unless_they_name_another_method": ["Some of these results are doubtful; see the notes after them."], "band_gap_eV": {"HSE06": 5.59, "DD-r²SCAN": 6.65, "HISS": 6.62, "r²SCAN": 4.91}, "level_above_valence_band_eV": {"HSE06": 1.99, "DD-r²SCAN": 2.56, "HISS": 2.5, "r²SCAN": 1.51}, "distance_between_the_minima_u½Å": {"HSE06": 1.17, "DD-r²SCAN": 1.2, "HISS": 1.22, "r²SCAN": 0.95}, "longest_move_of_an_atom_Å": {"HSE06": 0.13, "DD-r²SCAN": 0.14, "HISS": 0.14, "r²SCAN": 0.1}, "part_of_each_relaxation_energy_from_ions_beyond_the_cell_eV": 0.2, "states": [{"charge": 0, "net_spin_μB": 2, "structure_in_HSE06": "One Ge lies on a 4-fold site of Al, with 4 N at 1.79 to 1.90 Å. A 4-fold site of Al is empty, 3.01 Å from the Ge.", "relaxation_energy_eV": {"HSE06": 0.64, "DD-r²SCAN": 0.77, "HISS": 0.86, "r²SCAN": 0.51}, "phonon_energy_meV": {"HSE06": 55, "DD-r²SCAN": 59, "HISS": 61, "r²SCAN": 52}, "Huang_Rhys_factor": {"HSE06": 9.8, "DD-r²SCAN": 11.0, "HISS": 13.0, "r²SCAN": 7.7}}, {"charge": -1, "net_spin_μB": 1, "structure_in_HSE06": "One Ge lies on a 4-fold site of Al, with 4 N at 1.79 to 1.91 Å. A 4-fold site of Al is empty, 3.00 Å from the Ge.", "relaxation_energy_eV": {"HSE06": 0.64, "DD-r²SCAN": 0.79, "HISS": 0.89, "r²SCAN": 0.5}, "phonon_energy_meV": {"HSE06": 59, "DD-r²SCAN": 63, "HISS": 65, "r²SCAN": 57}, "Huang_Rhys_factor": {"HSE06": 9.2, "DD-r²SCAN": 11.0, "HISS": 12.0, "r²SCAN": 7.1}}], "electron_capture": {"reaction": "Ge_Al–v_Al(0) + e⁻ → Ge_Al–v_Al(-1)", "centre": "neutral", "energy_released_eV": {"HSE06": 3.6, "DD-r²SCAN": 4.09, "HISS": 4.11, "r²SCAN": 3.4}, "barrier_rests_on_an_extended_curve_in": "DD-r²SCAN, HISS and r²SCAN", "barrier_on_the_curves_eV": {"HSE06": "not found, as the level stops moving", "DD-r²SCAN": "over 2.5", "HISS": "over 2.5", "r²SCAN": "over 2.5"}, "Marcus's_barrier_eV": {"HSE06": "over 2.5", "DD-r²SCAN": "over 2.5", "HISS": "over 2.5", "r²SCAN": "over 2.5"}, "emitted_light_eV": {"HSE06": 2.96, "DD-r²SCAN": 3.3, "HISS": 3.22, "r²SCAN": 2.89}, "its_width_at_0_K_eV": {"HSE06": 0.43, "HISS": 0.59, "r²SCAN": 0.44}, "absorbed_light_that_frees_the_carrier_eV": {"HSE06": 4.24, "DD-r²SCAN": 4.86, "HISS": 4.98, "r²SCAN": 3.91}, "doubts_on_the_cross_section": "The coupling along the line is very weak, as it is where symmetry forbids it, so other vibrations, or a band just past the edge, may carry the capture.", "direct_multiphonon_cross_section_at_300_K_cm²": {"DD-r²SCAN": "under 1e-24", "HISS": "under 1e-24", "r²SCAN": "under 1e-24"}, "in_HSE06": {"coupling_eV_per_u½Å": 0.0014, "coupling_taken_at": "Ge_Al–v_Al(-1)", "Sommerfeld_factor_at_300_K": 1.0}}, "hole_capture": {"reaction": "Ge_Al–v_Al(-1) + h⁺ → Ge_Al–v_Al(0)", "centre": "attractive", "energy_released_eV": {"HSE06": 1.99, "DD-r²SCAN": 2.56, "HISS": 2.5, "r²SCAN": 1.51}, "barrier_rests_on_an_extended_curve_in": "HSE06, DD-r²SCAN, HISS and r²SCAN", "Marcus's_barrier_eV": {"HSE06": 0.71, "DD-r²SCAN": 1.01, "HISS": 0.76, "r²SCAN": 0.5}, "emitted_light_eV": {"HSE06": 1.35, "DD-r²SCAN": 1.79, "HISS": 1.64, "r²SCAN": 1.0}, "its_width_at_0_K_eV": {"HSE06": 0.46, "DD-r²SCAN": 0.49, "HISS": 0.57, "r²SCAN": 0.46}, "absorbed_light_that_frees_the_carrier_eV": {"HSE06": 2.63, "DD-r²SCAN": 3.35, "HISS": 3.39, "r²SCAN": 2.01}, "doubts_on_the_cross_section": "In HSE06 the capture releases over three times its relaxation energy, where one vibration gives far too little, and other routes usually take over. An attractive centre often captures much faster through its hydrogen-like states.", "direct_multiphonon_cross_section_at_300_K_cm²": {"HSE06": 4.3e-19, "DD-r²SCAN": 1.8e-21, "HISS": 2.4e-19, "r²SCAN": 5e-17}, "its_range_among_the_hybrids_in_decades": 2.4, "in_HSE06": {"coupling_eV_per_u½Å": 0.037, "coupling_taken_at": "Ge_Al–v_Al(0)", "Sommerfeld_factor_at_300_K": 16.0, "coefficient_at_300_K_cm³_per_s": 4e-12, "cross_section_cm²": {"150 K": 5.2e-19, "450 K": 6.9e-19}, "its_activation_energy_near_300_K_eV": 0.01}}, "agreement_between_methods": {"the_level_lies": {"in the gap's lower half": "HSE06, DD-r²SCAN, HISS and r²SCAN"}, "the_lower_barrier_on_the_curves_is": {"the hole's": "DD-r²SCAN, HISS and r²SCAN"}, "the_electron's_capture_is": {"inverted": "HSE06, DD-r²SCAN, HISS and r²SCAN"}, "the_hole's_capture_is": {"inverted": "HSE06, DD-r²SCAN, HISS and r²SCAN"}, "range_of_λ_among_the_hybrids_as_percent_of_its_mean": 31}, "atoms_in_HSE06": {"orbital_that_takes_the_carrier": "By Löwdin's projections at x = 0.5 and one k-point, which can make like atoms differ, it has 56% on N6 (mostly p) and 16% on N5 (mostly p), and 2% on the half of the atoms that is furthest from the defect.", "bonds_and_near_distances_that_change_most_Å_from_0_to_-1": ["Al3–N6 1.871 → 1.790", "Al1–N6 1.881 → 1.804", "N6–N7 3.468 → 3.392", "Al2–N6 1.870 → 1.793", "N5–N1 3.393 → 3.441", "N2–Al1 1.896 → 1.938", "N5–N7 3.358 → 3.399", "N9–Al2 1.867 → 1.903", "N8–Al3 1.873 → 1.909"], "shortest_distances_between_a_vacancy's_neighbours_Å": ["N–N 3.36 → 3.40 (3.07 in the perfect crystal)", "N–N 3.39 → 3.44 (3.11 in the perfect crystal)", "N–N 3.41 → 3.43 (3.07 in the perfect crystal)", "N–N 3.43 → 3.43 (3.11 in the perfect crystal)", "N–N 3.47 → 3.39 (3.07 in the perfect crystal)", "N–N 3.46 → 3.43 (3.11 in the perfect crystal)"], "columns": "atom | place at x = 0, in Å from the defect's middle | move to x = 1, in Å | moments at x = 0 and 1, in μB | Bader charges likewise", "nearest_atoms": ["Ge1 | 0.78 0.45 -1.21 | -0.01 -0.01 0.01 | 0.00 0.00 | 2.12 2.12", "N1 | 0.92 0.55 0.58 | 0.03 0.00 0.00 | 0.03 0.01 | -2.08 -2.09", "N2 | -0.75 -0.44 -1.86 | -0.01 0.00 0.01 | 0.01 0.00 | -2.21 -2.21", "N3 | 2.31 -0.44 -1.88 | 0.00 0.00 0.00 | 0.00 0.00 | -2.23 -2.24", "N4 | 0.77 2.23 -1.88 | 0.00 0.00 0.00 | 0.00 0.00 | -2.23 -2.24", "N5 | -0.80 -2.38 0.61 | 0.02 -0.05 -0.01 | 0.12 0.03 | -2.32 -2.39", "N6 | -2.54 0.57 0.54 | 0.06 -0.02 0.06 | 0.70 0.04 | -1.78 -2.39", "N7 | -0.79 -0.45 3.36 | 0.01 0.00 0.01 | 0.68 0.68 | -1.80 -1.80", "Al1 | -2.34 0.45 -1.32 | 0.00 0.00 0.13 | 0.03 0.00 | 2.48 2.48", "Al2 | -3.91 -0.50 1.23 | 0.05 0.06 -0.03 | 0.03 0.00 | 2.48 2.48", "Al3 | -2.31 2.29 1.23 | -0.03 -0.07 -0.03 | 0.03 0.00 | 2.48 2.48", "N8 | -0.77 3.15 0.61 | -0.01 0.00 0.00 | 0.00 0.00 | -2.48 -2.48", "N9 | -3.90 -2.26 0.62 | 0.00 0.01 0.00 | 0.00 0.00 | -2.49 -2.49"]}, "curves_in_HSE06": {"columns": "x | Q in u½Å | the cell's energy in eV above its own minimum, of Ge_Al–v_Al(0) | of Ge_Al–v_Al(-1). Brackets mark a point that the curve leaves out, as one charge's electrons are changing their state there or before it, and a dash one that wasn't obtained.", "points": ["-2.32 | -2.70 | 2.586 | –", "-1.68 | -1.96 | 1.391 | –", "-1.09 | -1.27 | 0.596 | (1.308)", "-0.53 | -0.62 | 0.143 | 0.766", "0.00 | 0.00 | 0.000 | 0.440", "0.25 | 0.29 | 0.031 | 0.281", "0.50 | 0.58 | 0.121 | 0.134", "0.75 | 0.88 | 0.264 | 0.035", "1.00 | 1.17 | 0.442 | 0.000", "1.50 | 1.75 | (0.850) | 0.152", "2.00 | 2.33 | (1.422) | 0.609", "2.50 | 2.92 | – | 1.407", "3.02 | 3.52 | – | 2.607"]}, "host_crystal": {"primitive_cell_Å": ["3.1071 0.0000 0.0000", "-1.5536 2.6908 0.0000", "0.0000 0.0000 4.9789"], "supercell_matrix": [[-4, 0, 0], [1, -2, 2], [2, 5, 0]], "nearest_image_Å": 12.4, "means_over_directions_in_r²SCAN": {"optical_permittivity": 4.24, "static_permittivity": 8.23, "mean_longitudinal_optical_phonon_meV": 113}, "masses_of_one_band_and_valley_in_HSE06": {"electron": {"density_of_states": 0.3, "harmonic_mean": 0.3}, "hole": {"density_of_states": 1.6, "harmonic_mean": 0.64}}}, "notes_on_the_results": {"notes_with_values_in_HSE06_unless_they_name_another_method": ["In HSE06 the level stops moving along the line before it reaches the conduction band. An excited state, which an extended curve may follow, or other motions could still take it there, so this doesn't show that electrons are captured slowly.", "In HSE06 the carrier moves to other atoms on the way to the conduction band, and the curves follow it. Its first orbital might still reach the band.", "In DD-r²SCAN the carrier changes its orbital on the defect between the minima. The curves keep to one orbital, so barriers beyond that change are less sure."]}, "run_times": ["HSE06 relaxation and search for lower electronic states in our DFT code, 3 runs (159 atoms): 18 to 35 s each on one H100.", "HSE06 in our DFT code: both charges' relaxations, the points of both curves, and the searches for lower electronic states (159 atoms): 137 s on one H100.", "HSE06 relaxation of the perfect supercell, and band edges in the primitive cell, in our DFT code (160 atoms): 16 s on one H200.", "HSE06 electron–phonon couplings with the band edges in our DFT code (159 atoms): 109 s on one H100.", "DD-r²SCAN in our DFT code: both charges' relaxations, the points of both curves, and the searches for lower electronic states (159 atoms): 194 s on one H100.", "DD-r²SCAN relaxation of the perfect supercell, and band edges in the primitive cell, in our DFT code (160 atoms): 17 s on one H200.", "HISS in our DFT code: both charges' relaxations, the points of both curves, and the searches for lower electronic states (159 atoms): 276 s on one H100.", "HISS relaxation of the perfect supercell, and band edges in the primitive cell, in our DFT code (160 atoms): 34 s on one H200.", "r²SCAN in our DFT code: both charges' relaxations, the points of both curves, and the searches for lower electronic states (159 atoms): 673 s on 32 vCPUs (AMD EPYC 9755).", "r²SCAN relaxation of the perfect supercell, and band edges in the primitive cell, in our DFT code (160 atoms): 12 s on one H200."]}